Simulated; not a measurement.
{"formula": "Rb2HgBe2Br6", "space_group": "P-1", "property": "Bader charges", "method": {"name": "r²SCAN+rVV10, with Bader's analysis of the density", "program": "our DFT code", "known_error": "In our tests on over 100 crystals, our DFT code's and VASP's mean charges of an element differed by 0.01 e in the median, and by about 0.3 e at most, in perchlorates, where our DFT code's match a calculation with all the electrons."}, "notes": ["A Bader charge is not an oxidation state: in a salt it's usually smaller, and in an alloy it also counts how the atoms share the space.", "Our own script averages the atoms' charges, and gives any maximum of the density on a bond between two like atoms of a non-metal or metalloid to those atoms.", "The values leave out spin–orbit coupling.", "The remaining notes are on the crystal's structure and ground state.", "The gap of a halide in r²SCAN+rVV10 is typically 25 to 35% too narrow, by our tests.", "With spin–orbit coupling a gap in r²SCAN+rVV10 is usually too narrow, so it needn't be nearer the real one than the gap without."], "caution": "The crystal's structure or ground state is in some doubt; see the notes after the results.", "values": {"mean_charges_e": {"Rb": 0.86, "Hg": -0.01, "Be": 1.69, "Br": -0.85}, "mean_basin_volumes_Å3": {"Rb": 29.0, "Hg": 43.2, "Be": 2.1, "Br": 39.9}}, "structure": {"cell": {"a": 6.947, "b": 6.735, "c": 9.242, "alpha": 77.31, "beta": 66.36, "gamma": 63.39}, "sites": [["Rb", "2i", 0.4152, 0.232, 0.7554], ["Hg", "1a", 0, 0, 0], ["Be", "2i", 0.1958, 0.3874, 0.3629], ["Br", "2i", 0.0104, 0.748, 0.4101], ["Br", "2i", 0.1641, 0.3137, 0.1622], ["Br", "2i", 0.4589, 0.733, 0.6469]], "relaxed_in": "r²SCAN+rVV10", "starting_structure": "a calculated one from the Alexandria database"}, "ground_state": {"method": "r²SCAN+rVV10", "program": "our DFT code", "energy_above_hull_meV_per_atom": 62, "magnetic_order": "none"}, "notes_on_the_results": {"notes": ["The basins leave out 2% of the cell, where the density is under 0.001 electrons per bohr³.", "The remaining notes are on the crystal's structure and ground state.", "The crystal's relaxation moved far from the starting structure."]}, "run_times": {"this_property": ["Our DFT code, r²SCAN+rVV10 single point with Bader charges (11 atoms, 120 k-points): 16 s on 16 vCPUs (Intel Xeon)."]}}